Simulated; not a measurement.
{"formula": "Rb2VCl4F", "space_group": "P4/mmm", "property": "orbital make-up of the electronic states", "method": {"name": "r²SCAN+U+rVV10 (U = 1 eV on V), with Löwdin's projections of the states", "program": "our DFT code", "known_error": "In our tests on eleven compounds of Cr to Ni, VASP's U, which acts on other orbitals than our DFT code's, gave the d states 1 to 9 points more of the valence edge, in one made the lowest empty state another band's, and moved the d states' centre up by up to 0.4 eV and the anion's p down by up to 0.6 in the five where those were compared, while another choice of orbitals often changes a share by 10 to 60% of itself."}, "notes": ["Our DFT code projects the states on free atoms' orbitals, made orthogonal by Löwdin's method, and our own script averages over energy, so counts and shares are approximate.", "A shell's centre is the mean energy of the middle 80% of its filled states, over all its element's atoms, and its marks are the means around their 10% and 90% points. Its count includes its share of the bonds, so a formally empty shell has one too.", "What a shell has below the lowest energy that is counted, as in the 2s bands of N, O and F, is left out, so its count can be short.", "Energies are from the valence-band top, and states are counted down to −12 eV, or −17 for Rb 4p. A shell may have gaps between its marks, so its centre is a mean and needn't be a level. Weight in a distant band can pull a mark far out, and the centre too.", "The U lowers the filled states of the shell that it acts on and raises the empty ones, so these figures depend on its size.", "The shares of the highest filled and the lowest empty state are means over any states that are degenerate with them. Those within 0.3 eV can differ, since a flatter band nearby can outweigh that state.", "The rest of the states lies in shells that aren't named, such as most elements' outer s, or in no orbital, as between the atoms. Most metals' empty p shells aren't projected on, so their neighbours' counts and shares take in part of that weight.", "These states are calculated without spin–orbit coupling, which would split Rb 4p.", "The remaining notes are on the crystal's structure and ground state.", "In our tests on five chlorides and bromides, the gap in r²SCAN with a U was up to 1.5 eV too narrow. We have tested no fluoride, whose gap may be several eV too narrow.", "r²SCAN+U+rVV10 can choose the wrong magnetic order, or give one to a crystal that really has none."], "caution": "The crystal's structure or ground state is in some doubt; see the notes after the results.", "values": {"filled_shells": {"Rb 4p": {"electrons_per_atom": 6.0, "centre_eV": -9.12, "lower_mark_eV": -9.3, "upper_mark_eV": -9.0}, "V 3d": {"electrons_per_atom": 3.1, "centre_eV": -1.69, "lower_mark_eV": -4.8, "upper_mark_eV": 0.0}, "Cl 3p": {"electrons_per_atom": 5.6, "centre_eV": -1.97, "lower_mark_eV": -3.1, "upper_mark_eV": -1.2}, "F 2p": {"electrons_per_atom": 5.6, "centre_eV": -4.98, "lower_mark_eV": -6.4, "upper_mark_eV": -3.2}}, "shares_within_0.3_eV_of_the_valence_band_top_percent": {"V 3d": 68, "Cl 3p": 27, "F 2p": 3, "the rest": 2}, "shares_within_0.3_eV_of_the_conduction_band_bottom_percent": {"V 3d": 87, "Cl 3p": 8, "F 2p": 4, "the rest": 1}, "shares_of_the_highest_filled_state_percent": {"V 3d": 64, "Cl 3p": 30, "F 2p": 6, "the rest": 1}, "shares_of_the_lowest_empty_state_percent": {"V 3d": 87, "Cl 3p": 9, "F 2p": 3, "the rest": 1}}, "structure": {"cell": {"a": 7.422, "c": 3.971}, "sites": [["Rb", "2e", 0, 0.5, 0.5], ["V", "1a", 0, 0, 0], ["Cl", "4j", 0.2276, 0.2276, 0], ["F", "1b", 0, 0, 0.5]], "relaxed_in": "r²SCAN+U+rVV10 (U = 1 eV on V)", "starting_structure": "a calculated one, made by putting other elements into a structure from the Materials Project or the Crystallography Open Database and relaxing it with the learned potential PET-OMat"}, "ground_state": {"method": "r²SCAN+U+rVV10", "program": "our DFT code", "energy_above_hull_meV_per_atom": 1, "magnetic_order": "antiferromagnetic"}, "notes_on_the_results": {"notes": ["The highest energy at which Rb 4p holds most of the states is −8.94 eV, and the next band begins 2.15 eV above that.", "The remaining notes are on the crystal's structure and ground state.", "The electrons with a U may settle in several states, and this is the lowest that a search found in this cell."]}, "run_times": {"this_property": ["Our DFT code, r²SCAN+U+rVV10 single point with density of states (16 atoms, 4×4×4 k-mesh, 648-point k-mesh for the density of states, spin-polarised): 93 s on 16 vCPUs (Intel Xeon)."]}}